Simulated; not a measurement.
{"material": "amorphous Sn₃₈Zn₃₄Ga₂₈ oxide", "family": "amorphous oxide semiconductors", "design": {"base": "Sn", "second": "Ga", "second_percent": 28, "third": "Zn", "third_percent": 34, "fourth": null, "fourth_percent": 0}, "nominal_atomic_percent": {"Ga": 11.11, "O": 60.32, "Sn": 15.08, "Zn": 13.49}, "method": "One cell of this glass, which learned potentials quenched from the melt and DFT then relaxed. One cell's values scatter about the glass's. Springs kept the hot anions from pairing. So fast a quench leaves more disorder than a real glass has, and the composition may really crystallise or unmix. VASP then calculated the cells in r²SCAN+rVV10 at one k-point, without spin. A cell counts as relaxed if no force is over 0.15 eV/Å. A learned potential proposes how the ions follow a strain or a field, and directions in which it slides are pinned. That can leave one cell's modulus a fifth too high. The moduli are Voigt's averages, an upper bound. Neighbours are counted within 1.32 times the cation's usual distance to its three nearest anions, and their means are over the cations. The mean bond length averages each kind of bond's median. The formation energy is from the elements' crystals and molecules, whose runs had their own cutoff and k-meshes, with no correction. The electrons' responses are plain r²SCAN's. ε∞ is from our DFT code, by perturbation theory on a 3×3×3 mesh, with the cells as VASP had relaxed them. The ions' part of κ is VASP's, with Born charges from a finite field at one k-point. The spectrum is VASP's, of independent electrons on a 3×3×3 mesh, with the empty bands raised by HSE06's shift. Tauc's line is fitted where α is 30,000 to 200,000 per cm, and no gap is given where it ends well below the cells' lowest transitions. The index is at 633 nm, from our DFT code's ε∞, with that spectrum's dispersion.", "check_against_measurements": {"summary": "Against measurements on dense films and bulk glasses of oxides and oxynitrides, this method's mean error, and its root-mean-square error in a change, were: density 1% low and 5% (45 cases); Young's modulus 18% low and 21% (29 cases); index 1% high and 3% (34 cases); dielectric constant κ 3% low and 37% (76 cases); Tauc gap 13% low and 23% (31 cases, and 1 with no value). Over amorphous materials of all sorts, they were 1% high and 2% for 50 bond lengths, and 1% high and 13% for 53 coordination numbers. No formation energy or thermal conductivity was compared. Those cases had ε∞ from VASP's finite field at one k-point, so the index and κ with our DFT code's ε∞ haven't been compared with measurements.", "properties": {"density": {"bar": "met", "least_change_taken_as_resolved": "12%"}, "Young's modulus": {"bar": "missed, with an error in a change of 21% (23% among films), against a bar of 11% and 64% for predicting no change", "least_change_taken_as_resolved": "26%"}, "refractive index": {"bar": "missed, with an error in a change of 4.1% among films, against a bar of 3.5% and 19% for predicting no change", "least_change_taken_as_resolved": "7%"}, "dielectric constant κ": {"bar": "missed, with an error in a change of 37% (45% among films), against a bar of 15% and 90% for predicting no change", "least_change_taken_as_resolved": "57%"}, "mean bond length": {"bar": "missed, with an error in a change of 2.7% among films, against a bar of 2% and 22% for predicting no change", "least_change_taken_as_resolved": "4%"}, "mean coordination number": {"bar": "missed, with an error in a change of 13% (15% among films), against a bar of 10% and 69% for predicting no change", "least_change_taken_as_resolved": "17%"}}}, "atoms_in_the_cell": {"Ga": 12, "O": 62, "Sn": 15, "Zn": 14}, "density_g_per_cm3": 6.089, "youngs_modulus_gpa": 100.26, "mean_coordination": 5.171, "mean_bond_length_angstrom": 2.01, "formation_energy_ev_per_atom": -1.788, "static_dielectric_constant": 14.339, "refractive_index": 2.07, "bulk_modulus_gpa": 82.123, "shear_modulus_gpa": 38.665, "electronic_dielectric_constant": 4.105, "hse06_gap_between_levels_at_gamma_ev": 2.593, "failures": [], "structure_from_the_learned_potential": {"cubic_cell_side_angstrom": 10.755, "positions_angstrom": {"Ga": [[7.158, 4.256, 10.383], [9.547, 6.689, 9.994], [1.056, 2.603, 8.144], [2.204, 6.866, 9.402], [4.977, 2.011, 6.109], [0.059, 2.007, 2.459], [8.144, 1.195, 4.549], [6.838, 8.68, 3.965], [5.815, 8.646, 1.156], [1.769, 4.924, 2.912], [4.547, 10.288, 8.592], [4.129, 3.991, 8.991]], "O": [[10.045, 0.278, 2.65], [7.478, 8.313, 2.05], [8.267, 7.83, 4.685], [4.26, 8.457, 8.157], [5.978, 9.061, 5.649], [2.365, 3.452, 9.048], [2.346, 5.795, 4.616], [1.716, 1.51, 1.789], [10.079, 6.168, 5.635], [3.341, 2.916, 5.384], [0.401, 9.42, 0.739], [6.376, 0.021, 8.691], [8.564, 9.212, 7.454], [4.219, 1.667, 2.067], [4.55, 0.862, 4.493], [7.583, 2.516, 9.874], [4.976, 6.652, 4.531], [6.622, 4.095, 1.374], [9.571, 0.247, 5.292], [5.481, 6.552, 1.083], [3.633, 5.759, 9.859], [1.143, 3.221, 3.648], [7.31, 10.45, 3.655], [8.252, 5.439, 3.136], [6.843, 6.703, 6.948], [8.537, 0.187, 0.163], [0.726, 1.203, 9.876], [6.111, 8.494, 10.112], [0.567, 3.91, 6.777], [5.904, 10.568, 1.045], [1.905, 8.8, 3.072], [6.997, 2.11, 3.284], [8.085, 3.814, 7.288], [3.258, 8.517, 5.559], [9.143, 0.98, 8.316], [0.786, 1.342, 6.857], [10.131, 8.42, 2.845], [9.43, 6.443, 8.204], [0.62, 6.388, 10.455], [0.27, 9.013, 5.829], [5.05, 8.899, 2.926], [1.802, 6.707, 7.672], [0.365, 6.06, 2.494], [2.167, 4.273, 1.151], [5.879, 3.847, 5.334], [6.924, 1.319, 6.076], [0.891, 9.529, 8.315], [1.791, 0.474, 4.46], [9.408, 2.602, 4.012], [10.415, 3.496, 9.305], [8.983, 8.335, 10.489], [4.518, 3.338, 10.695], [5.223, 3.039, 7.765], [6.057, 5.093, 9.152], [4.151, 0.509, 7.061], [3.799, 4.205, 3.033], [4.406, 5.599, 6.919], [3.413, 0.231, 9.927], [2.957, 6.605, 2.049], [2.468, 8.292, 10.563], [8.462, 5.499, 0.087], [9.599, 2.808, 1.273]], "Sn": [[4.16, 4.966, 1.147], [0.298, 9.897, 4.011], [9.56, 1.809, 10.16], [4.131, 4.767, 4.96], [8.769, 7.382, 6.537], [9.165, 9.505, 1.429], [6.356, 4.713, 7.116], [10.273, 10.531, 7.143], [1.602, 10.138, 10.077], [2.876, 1.994, 3.518], [8.138, 3.575, 2.619], [5.689, 0.618, 2.849], [4.954, 7.569, 6.482], [1.174, 7.651, 1.489], [3.495, 7.731, 3.657]], "Zn": [[5.293, 6.875, 9.678], [7.736, 9.316, 9.357], [3.258, 10.502, 5.567], [6.627, 0.917, 10.478], [1.012, 4.319, 10.448], [7.559, 2.027, 7.816], [6.912, 10.265, 6.771], [7.374, 6.271, 1.636], [3.157, 1.933, 0.414], [9.747, 4.607, 7.659], [1.131, 5.673, 6.169], [0.186, 2.624, 5.367], [1.77, 8.418, 6.9], [9.671, 6.608, 3.756]]}}, "structure_relaxed_by_dft": {"cubic_cell_side_angstrom": 10.726, "positions_angstrom": {"Ga": [[7.104, 4.263, 10.362], [9.52, 6.659, 9.98], [1.064, 2.574, 8.139], [2.213, 6.863, 9.383], [4.959, 1.968, 6.089], [0.041, 2.009, 2.455], [8.117, 1.188, 4.525], [6.805, 8.637, 3.958], [5.775, 8.607, 1.135], [1.785, 4.903, 2.89], [4.546, 10.241, 8.594], [4.143, 3.999, 8.937]], "O": [[9.978, 0.279, 2.656], [7.437, 8.288, 2.051], [8.253, 7.818, 4.685], [4.242, 8.401, 8.148], [5.945, 9.045, 5.638], [2.396, 3.396, 9.047], [2.368, 5.789, 4.595], [1.695, 1.481, 1.765], [10.063, 6.127, 5.633], [3.365, 2.911, 5.354], [0.384, 9.395, 0.748], [6.364, 0.076, 8.656], [8.544, 9.2, 7.46], [4.215, 1.677, 2.043], [4.502, 0.818, 4.474], [7.548, 2.527, 9.867], [4.985, 6.656, 4.501], [6.555, 4.136, 1.397], [9.554, 0.267, 5.299], [5.471, 6.576, 1.055], [3.636, 5.743, 9.832], [1.155, 3.208, 3.638], [7.295, 10.406, 3.639], [8.214, 5.429, 3.158], [6.836, 6.704, 6.922], [8.502, 0.191, 0.148], [0.709, 1.199, 9.845], [6.072, 8.528, 10.046], [0.59, 3.859, 6.745], [5.884, 10.532, 1.037], [1.881, 8.78, 3.07], [6.955, 2.085, 3.243], [8.081, 3.782, 7.275], [3.231, 8.486, 5.555], [9.118, 1.012, 8.285], [0.84, 1.283, 6.859], [10.086, 8.382, 2.84], [9.402, 6.423, 8.189], [0.63, 6.374, 10.438], [0.228, 8.959, 5.827], [5.006, 8.906, 2.919], [1.791, 6.651, 7.656], [0.365, 6.03, 2.484], [2.201, 4.232, 1.134], [5.924, 3.878, 5.271], [6.885, 1.309, 6.039], [0.888, 9.483, 8.319], [1.75, 0.48, 4.445], [9.379, 2.603, 4.001], [10.395, 3.5, 9.28], [8.941, 8.303, 10.489], [4.568, 3.335, 10.637], [5.249, 3.027, 7.717], [6.051, 5.111, 9.095], [4.116, 0.497, 7.065], [3.816, 4.2, 3.011], [4.399, 5.571, 6.885], [3.409, 0.241, 9.919], [2.957, 6.591, 2.036], [2.479, 8.288, 10.556], [8.435, 5.475, 0.113], [9.545, 2.813, 1.272]], "Sn": [[4.196, 4.951, 1.135], [0.268, 9.855, 4.008], [9.519, 1.828, 10.133], [4.157, 4.754, 4.925], [8.773, 7.377, 6.528], [9.115, 9.489, 1.438], [6.379, 4.71, 7.066], [10.243, 10.501, 7.151], [1.599, 10.123, 10.078], [2.869, 1.973, 3.487], [8.082, 3.574, 2.628], [5.648, 0.577, 2.842], [4.937, 7.544, 6.46], [1.164, 7.625, 1.485], [3.473, 7.716, 3.649]], "Zn": [[5.282, 6.892, 9.597], [7.73, 9.338, 9.359], [3.189, 10.477, 5.588], [6.567, 0.957, 10.467], [1.03, 4.312, 10.411], [7.476, 2.008, 7.814], [6.907, 10.228, 6.751], [7.367, 6.281, 1.642], [3.141, 1.969, 0.382], [9.743, 4.596, 7.605], [1.157, 5.618, 6.138], [0.223, 2.542, 5.352], [1.737, 8.365, 6.887], [9.655, 6.572, 3.757]]}}, "run_times": ["r²SCAN response to a field in our DFT code, 4 runs (96 to 103 atoms): 25 to 30 s each on one H100."]}